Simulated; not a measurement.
{"formula": "MgCo3Ga2", "space_group": "P4/mmm", "property": "electric field gradients and quadrupole couplings", "method": {"name": "r²SCAN", "program": "dft", "known_error": "In our tests on 74 crystals, none a known magnet or with a U, 83 quadrupole couplings lay typically 10% from the measured ones, but small ones can be far off, and in four salts with nearly degenerate d orbitals Fe's Mössbauer splittings were mostly 1.6 to 3 times too large."}, "notes": ["The gradients are for atoms at rest. Vzz is the tensor's principal value of largest size. A coupling is the size of eQVzz/h, for the isotope's tabulated quadrupole moment Q (Stone, IAEA, INDC(NDS)-0833, 2021). A site's number counts its element's sites in the structure's order.", "The gradients are those of the magnetic state, whose order, uneven filling of the orbitals or slight distortion can give a site a gradient or an asymmetry that the structure's symmetry forbids. Where it makes a site's atoms differ, the largest is given. An NQR line leaves out the hyperfine field of that order, which would split it.", "The remaining notes are on the crystal's structure and ground state.", "r²SCAN puts the magnetic metals Cr, Fe and Co too low in energy beside many of their compounds, so one that has been made can seem unstable, most of all where that element is among its competing phases.", "r²SCAN can give a metal moments that are too large, or that the real one lacks, and can choose the wrong order."], "caution": "Some of these results are doubtful; see the notes after them.", "structure": {"cell": {"a": 2.938, "c": 8.676}, "sites": [["Mg", "1a", 0, 0, 0], ["Co", "1d", 0.5, 0.5, 0.5], ["Co", "2h", 0.5, 0.5, 0.1876], ["Ga", "2g", 0, 0, 0.3359]], "relaxed_in": "r²SCAN", "starting_structure": "a calculated one from the Alexandria database"}, "values": {"sites": {"Mg": {"Vzz_1e21_V_per_m2": 0.36, "asymmetry": 0.7, "isotope": "25Mg", "quadrupole_coupling_size_MHz": 1.76, "highest_NQR_line_MHz": 0.488}, "Co1": {"Vzz_1e21_V_per_m2": -3.65, "asymmetry": 0.36, "isotope": "59Co", "quadrupole_coupling_size_MHz": 37.1, "highest_NQR_line_MHz": 7.84}, "Co2": {"Vzz_1e21_V_per_m2": 0.4, "asymmetry": 0.27, "isotope": "59Co", "quadrupole_coupling_size_MHz": 4.03, "highest_NQR_line_MHz": 0.858}, "Ga": {"Vzz_1e21_V_per_m2": 0.97, "asymmetry": 0.15, "Vzz_axis": "at right angles to c", "isotope": "69Ga", "quadrupole_coupling_size_MHz": 4.0, "highest_NQR_line_MHz": 2.01}}}, "ground_state": {"method": "r²SCAN", "program": "dft", "energy_above_hull_meV_per_atom": 102, "magnetic_order": "antiferromagnetic"}, "notes_on_the_results": {"notes": ["By Löwdin's projections, Ga's p orbital along the axis of Vzz holds 0.82 electrons, and the two across it 0.89 each on average. These counts move charge from anions to cations, so they compare only between sites with like neighbours, and to about 0.03 electron. In our tests an imbalance of under 0.2 electron followed the gradient poorly.", "At Mg, Co1 and Co2, a coarser mesh of k-points may change the gradient by up to a quarter, or by 0.04 × 10²¹ V/m² where it is small.", "The remaining notes are on the crystal's structure and ground state.", "In its magnetic order, a distortion strains the crystal by up to 2.2%, which is averaged out in the structure that is given."]}, "run_times": {"this_property": ["r²SCAN single point with electric field gradients, 2 runs (12 atoms, spin-polarised): 53 s (576 k-points) and 84 s (1,296 k-points) on 16 vCPUs (AMD EPYC).", "r²SCAN single point (12 atoms, 576 k-points, spin-polarised): 58 s on 16 vCPUs (AMD EPYC).", "Together these used 52 vCPU-minutes."]}}